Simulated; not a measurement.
{"formula": "Ca5CuO6", "space_group": "C2/m", "property": "magnetic ground state among collinear orders", "method": {"name": "r²SCAN+U (U = 3 eV on Cu)", "program": "dft", "known_error": "It can choose the wrong order, or give one to a crystal that really has none, and on three antiferromagnets of divalent Cu in our tests, r²SCAN with a U made the strongest coupling 1.3 to 1.9 times the measured one. Its competing phases and elements may have used one too. Put on one zero, their energies agreed within 0.13 meV per atom in nine of ten, but about one magnetic run in fifty ended in another state."}, "notes": ["The moments are spins alone, and a site's is that within a sphere whose radius is about 0.4 of its atom's shortest bond.", "A label such as O1 counts that element's sites, in the structure's order.", "In our tests on ten oxides and oxychlorides of divalent Cu, the gap in r²SCAN with a U missed measured ones by 0.4 eV on average, and was from 1.0 too narrow to 0.4 too wide."], "caution": "Some of these results are doubtful; see the notes after them.", "structure": {"cell": {"a": 5.714, "b": 10.104, "c": 5.705, "beta": 107.72}, "sites": [["Ca", "2a", 0, 0, 0], ["Ca", "4g", 0, 0.3359, 0], ["Ca", "4h", 0, 0.1696, 0.5], ["Cu", "2d", 0, 0.5, 0.5], ["O", "4i", 0.2743, 0, 0.7229], ["O", "8j", 0.2435, 0.1659, 0.2433]], "relaxed_in": "r²SCAN+U (U = 3 eV on Cu)", "starting_structure": "a calculated one from the Alexandria database"}, "values": {"magnetic_order": "antiferromagnetic", "kind_of_order_is_decided_in_this_method": true, "net_moment_μB_per_formula_unit": 0.0, "site_moments_μB": {"Cu": [0.67, -0.67], "O1": [0.08, -0.08], "O2": [0.04, -0.04]}, "list_of_orders": [{"order": "the ground state's order (spins opposed in half of the Cu–Cu pairs at 5.71 Å and all at 5.80 Å)", "energy_meV_per_magnetic_atom": -0.6}, {"order": "spins opposed in half of the Cu–Cu pairs at 5.71 Å and half at 5.80 Å", "energy_meV_per_magnetic_atom": -0.6}, {"order": "spins opposed in half of the Cu–Cu pairs at 5.71 Å and none at 5.80 Å", "energy_meV_per_magnetic_atom": -0.5}, {"order": "parallel spins", "energy_meV_per_magnetic_atom": 0}, {"order": "spins opposed in all of the Cu–Cu pairs at 5.71 Å and half at 5.80 Å", "energy_meV_per_magnetic_atom": 0.1}]}, "ground_state": {"method": "r²SCAN+U", "program": "dft", "energy_above_hull_meV_per_atom": 79}, "notes_on_the_results": {"notes": ["By their coarse meshes of k-points, the list's energies can be several meV off.", "The lowest orders that were compared lie within 1 meV per magnetic atom of each other, so in this method the crystal would order only below about 10 K, if at all, unless other pairs of spins couple more strongly.", "Spins are opposed in half of the Cu–Cu pairs at 5.71 Å and in all at 5.80 Å.", "This is the lowest state found from seven collinear starts. The list's distances and energies, per Cu, are from rougher runs with fewer k-points, on the structure relaxed from parallel spins. With the full k-points, and relaxed only where that promised a gain, this state lies 0.6 meV per Cu below parallel spins. Relaxing this order promised next to no gain, so its structure is the one to which the parallel start relaxed. The list leaves out further states, from +0.3 up.", "The electrons with a U may settle in several states, and this is the lowest that a search found in this cell."]}}